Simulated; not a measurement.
{"formula": "MgThUO6", "space_group": "P-31c", "property": "refractive index and optical absorption", "method": {"name": "r²SCAN by independent particles, moved to HSE06's gap, without excitons, local fields, phonons or spin–orbit coupling", "program": "dft", "known_error": "In our tests on 54 crystals with direct gaps over 1.2 eV, it missed the refractive index measured below the gap by 3% on average, while Abbe numbers were about a quarter too high, and absorption near the edge was often only half the measured."}, "notes": ["The onsets share the error of HSE06's gap. In our three tests on gaps that end in an empty f level, HSE06 without spin–orbit coupling lay 0 to 1.1 eV above the measured optical gap.", "The remaining notes are on the crystal's structure and ground state.", "Where empty 5f levels set the gap, that in r²SCAN can be far narrower than a hybrid functional's, and we haven't tested it against measurement.", "With spin–orbit coupling a gap in r²SCAN is usually too narrow, so it needn't be nearer the real one than the gap without."], "caution": "Some of these results are doubtful; see the notes after them.", "values": {"refractive_index_at_long_wavelengths": 2.02, "electronic_permittivity": 4.07, "refractive_index_at_589_nm": 2.06, "refractive_index_at_589_nm_by_polarisation": {"across c": 2.08, "along c": 2.04}, "birefringence_at_long_wavelengths": 0.036, "birefringence_at_589_nm": 0.038, "abbe_number": 30, "onset_of_direct_absorption_at_1_per_μm_eV": 4.05, "onset_above_band_gap_eV": 0.3, "onset_of_direct_absorption_at_10_per_μm_eV": 4.68, "direct_absorption_at_589_nm_per_μm": 0, "efficiency_of_an_ideal_solar_cell_0.5_μm_thick_by_direct_absorption_percent": 0.0}, "structure": {"cell": {"a": 5.415, "c": 10.052}, "sites": [["Mg", "2c", "1/3", "2/3", 0.25], ["Th", "2b", 0, 0, 0], ["U", "2d", "2/3", "1/3", 0.25], ["O", "12i", 0.0029, 0.351, 0.6379]], "relaxed_in": "r²SCAN", "starting_structure": "a calculated one from the Alexandria database"}, "ground_state": {"method": "r²SCAN", "program": "dft", "energy_above_hull_meV_per_atom": 77, "magnetic_order": "none"}, "notes_on_the_results": {"notes": ["Every transition is moved up by 1.61 eV, which makes the least direct gap 3.75 eV, as in HSE06. That is also its band gap, to within 0.02 eV.", "The transition across r²SCAN's least direct gap, at Γ, is forbidden or nearly so: its Kane energy 2|p|²/m is under 0.01 eV. The first transition at that point whose mean Kane energy is 1 eV or more lies 1.67 eV higher.", "Some polarisation reaches 1 per μm at 3.95 eV, and at 4.14 eV all of them do, a spread of 0.19 eV. By axis, it is first reached at 4.14 eV across c and 3.95 eV along c.", "Up to 11 eV, the mean ε₂, smoothed by 0.1 eV, has 5 peaks, of which the lowest in energy and the most prominent are 3.7 at 5.8 eV, 3.4 at 6.9 eV, 5.2 at 8.0 eV and 4.9 at 9.3 eV.", "With an empty 5f shell, the real absorption can begin far under HSE06's gap. UO₃'s begins about 1 eV under it (Wei et al., Chem. Sci. 16, 6744, 2025), and uranyl salts absorb from 2.5 eV (Skrodzki et al., Sci. Rep. 8, 11629, 2018), though our HSE06 gives UO₂F₂ a gap of 5.0 eV. If p, d or f levels of uranium form a band edge, spin–orbit coupling mixes them, which can brighten a weak or forbidden transition, though not one that parity forbids, and can shrink the spread between polarisations. r²SCAN misplaces the f levels of uranium, so the transitions from or to them are unreliable.", "Spin–orbit coupling, which is left out, narrows the least direct gap by 0.23 eV, and may move the onsets by as much."]}, "run_times": {"this_property": ["HSE06 single point with band energies (18 atoms, 48 k-points, bands at 2 k-points): 1.7 min on 16 vCPUs (Intel Xeon).", "r²SCAN single point with independent-particle optics (18 atoms, 75 k-points, 175 bands, k·p interpolation between the k-points): 61 s on 4 vCPUs (Intel Xeon).", "r²SCAN single point with independent-particle optics (18 atoms, 75 k-points, 1 k-point for the optics, 75 empty bands): 15 s on 4 vCPUs (Intel Xeon).", "Together these used 32 vCPU-minutes."]}}